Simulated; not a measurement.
{"formula": "RhP2", "space_group": "Pnnm", "property": "relaxed structure and formation energy", "method": {"name": "r²SCAN", "program": "dft", "known_error": "On compounds other than oxides and halides in our tests, it missed measured formation enthalpies by 0.06 eV per atom and volumes by 1.6% on average. Its competing phases and elements may have used any of our builds. Put on one zero, their energies agreed within 0.13 meV per atom in nine of ten, but about one magnetic run in fifty ended in another state."}, "notes": ["A learned potential took the relaxation's first steps, and DFT finished it. No distortion of lower symmetry was looked for, except any that an order of spins or orbitals brings, so the crystal may be unstable against one.", "The hull is built from a list of measured and predicted phases of these elements, in the same method. Most of those were relaxed by a learned potential and then loosely by DFT, which in a few left the potential's cell as it was.", "In our tests the cohesive energies of 22 transition metals missed by 0.4 eV per atom on average, and a compound carries its elements' errors in proportion.", "The states at the Fermi level are averaged over about 0.1 eV.", "The formation energy is relative to fcc Rh and black P (measured enthalpies usually start from red P or else from white P, which lies higher)."], "structure": {"cell": {"a": 4.862, "b": 5.808, "c": 3.24}, "sites": [["Rh", "2a", 0, 0, 0], ["P", "4g", 0.1733, 0.3775, 0]], "relaxed_in": "r²SCAN", "before_relaxation": {"source": "a calculated one from the Alexandria database", "space_group": "Pnnm", "cell": {"a": 4.887, "b": 5.838, "c": 3.248}, "sites": [["Rh", "2a", 0, 0, 0], ["P", "4g", 0.1726, 0.3771, 0]]}}, "values": {"formation_energy_eV_per_atom": -0.679, "energy_above_hull_meV_per_atom": 62, "cohesive_energy_eV_per_atom": 4.75, "band_gap_eV": 0.0, "states_at_fermi_level_per_eV_per_atom": 0.29, "unenhanced_sommerfeld_coefficient_mJ_per_K2_per_mol_of_atoms": 0.68, "density_g_per_cm3": 5.98, "volume_Å3_per_atom": 15.25, "magnetic_order": "none", "dimensions_of_bonding": 3, "is_polar": false, "nearest_neighbours_Å": {"P–P": 2.21, "Rh–P": 2.35}, "neighbours": {"Rh": "6 P (2 at 2.35 and 4 at 2.38 Å) [RhP₆ octahedron, angles 86 to 94°]", "P": "1 P at 2.21 Å and 3 Rh (1 at 2.35 and 2 at 2.38 Å)"}, "shortest_distances_of_other_pairs_Å": {"Rh–Rh": 3.24}, "lowest_mixture_of_other_formulas": [{"formula": "RhP3", "space_group": "Im-3", "share_of_atoms": 0.8, "formation_energy_eV_per_atom": -0.667, "structure_is_from": "the Materials Project"}, {"formula": "Rh2P", "space_group": "Fm-3m", "share_of_atoms": 0.2, "formation_energy_eV_per_atom": -0.844, "structure_is_from": "the Materials Project"}], "energy_above_that_mixture_meV_per_atom": 24}, "measured": ["Measured on RhP2 (arsenopyrite, P21/c): density 6.12 g/cm³ (298 K).", "Measured on RhP2 (arsenopyrite, P21/c): density 6.053 g/cm³ (298 K).", "Measured on RhP2 (P21/c): optical gap 1.0 eV (300 K, direct, approximate).", "Measured on RhP2 (P21/c): optical gap 1.0 eV (powder, 298 K, approximate, diffuse reflectance)."], "notes_on_the_results": {"notes": ["Through its 6 P, Rh shares edges with 2 Rh, and corners with 8 Rh (Rh–P–Rh 121°).", "The crystal lies 62 meV per atom above another structure of this formula, one from the Materials Project in space group P2_1/c. That structure has a formation energy of −0.741 eV per atom and 15.1 Å³ per atom, and is listed with 12 atoms in its primitive cell. On its own mesh of k-points, that structure's gap is 0.6 eV in r²SCAN (a full calculation, which looks between those k-points, may find it up to 1 eV narrower, or closed). The Materials Project or the COD lists a sample in that space group.", "No lower state came from starting with parallel spins."]}, "run_times": {"relaxation_and_ground_state": ["The learned potential PET-MAD, first guess at the structure, which DFT may not use (6 atoms): 11 s on 4 vCPUs (AMD EPYC).", "r²SCAN single point, 5 runs (6 atoms): from 8 s (360 k-points, light settings) to 15 s (924 k-points) on 4 vCPUs (Intel Xeon), summing to 54 s.", "r²SCAN relaxation (6 atoms, 420 k-points, 6 steps): 16 s on 4 vCPUs (Intel Xeon).", "r²SCAN single point with band energies (6 atoms, 480 k-points, bands at 380 k-points): 10 s on 16 vCPUs (Intel Xeon).", "Together these used 8.1 vCPU-minutes."]}}